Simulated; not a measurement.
{"formula": "CaRh2Al10", "space_group": "Cmcm", "property": "electric field gradients and quadrupole couplings", "method": {"name": "r²SCAN", "program": "dft", "known_error": "In our tests on 74 crystals, 83 quadrupole couplings of various elements lay typically 10% from the measured ones, and within 25% four times in five, though small ones can be far off."}, "notes": ["The gradients are for atoms at rest. Vzz is the tensor's principal value of largest size. A coupling is the size of eQVzz/h, for the isotope's tabulated quadrupole moment Q (Stone, IAEA, INDC(NDS)-0833, 2021). A site's number counts its element's sites in the structure's order."], "caution": "Some of these results are doubtful; see the notes after them.", "structure": {"cell": {"a": 9.042, "b": 10.267, "c": 9.065}, "sites": [["Ca", "4c", 0, 0.1251, 0.25], ["Rh", "8d", 0.25, 0.25, 0], ["Al", "8e", 0.225, 0, 0], ["Al", "8f", 0, 0.1585, 0.6009], ["Al", "8f", 0, 0.3792, 0.0538], ["Al", "8g", 0.1476, 0.6268, 0.25], ["Al", "8g", 0.2267, 0.3653, 0.25]], "relaxed_in": "r²SCAN", "starting_structure": "a calculated one from the Alexandria database"}, "values": {"sites": {"Ca": {"Vzz_1e21_V_per_m2": -0.48, "asymmetry": 0.8, "isotope": "43Ca", "quadrupole_coupling_size_MHz": 0.474, "highest_NQR_line_MHz": 0.095}, "Rh": {"Vzz_1e21_V_per_m2": 1.92, "asymmetry": 0.94}, "Al1": {"Vzz_1e21_V_per_m2": -3.01, "asymmetry": 0.03, "Vzz_axis": "along b (towards a neighbouring Rh)", "isotope": "27Al", "quadrupole_coupling_size_MHz": 10.7, "highest_NQR_line_MHz": 3.2}, "Al2": {"Vzz_1e21_V_per_m2": 2.02, "asymmetry": 0.1, "Vzz_axis": "at 83° to its shortest bond (to Rh)", "isotope": "27Al", "quadrupole_coupling_size_MHz": 7.15, "highest_NQR_line_MHz": 2.14}, "Al3": {"Vzz_1e21_V_per_m2": 2.35, "asymmetry": 0.11, "Vzz_axis": "at 46° to its shortest bond (to Al)", "isotope": "27Al", "quadrupole_coupling_size_MHz": 8.33, "highest_NQR_line_MHz": 2.49}, "Al4": {"Vzz_1e21_V_per_m2": -0.81, "asymmetry": 0.27, "Vzz_axis": "towards a neighbouring Al", "isotope": "27Al", "quadrupole_coupling_size_MHz": 2.87, "highest_NQR_line_MHz": 0.849}, "Al5": {"Vzz_1e21_V_per_m2": 2.38, "asymmetry": 0.43, "Vzz_axis": "at 87° to its shortest bond (to Rh)", "isotope": "27Al", "quadrupole_coupling_size_MHz": 8.45, "highest_NQR_line_MHz": 2.45}}}, "ground_state": {"method": "r²SCAN", "program": "dft", "energy_above_hull_meV_per_atom": 0, "magnetic_order": "none"}, "notes_on_the_results": {"notes": ["By Löwdin's projections, Al1's p orbital along the axis of Vzz holds 0.80 electrons, and the two across it 0.67 each on average; Al3's p orbital along the axis of Vzz holds 0.64 electrons, and the two across it 0.76 each on average; Al5's p orbital along the axis of Vzz holds 0.69 electrons, and the two across it 0.79 each on average. These counts move charge from anions to cations, so they compare only between sites with like neighbours, and to about 0.03 electron. In our tests an imbalance of under 0.2 electron followed the gradient poorly.", "At Ca and Rh, a coarser mesh of k-points may change the gradient by up to a quarter, or by 0.04 × 10²¹ V/m² where it is small.", "Where the asymmetry is near 1, Vzz's sign and axis say little."]}, "run_times": {"this_property": ["r²SCAN single point with electric field gradients, 2 runs (26 atoms): 10 s (128 k-points) and 13 s (256 k-points) on 16 vCPUs (AMD EPYC).", "r²SCAN single point (26 atoms, 240 k-points): 17 s on 16 vCPUs (AMD EPYC).", "Together these used 11 vCPU-minutes."]}}